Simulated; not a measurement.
{"material": "amorphous In₁₄Sb₁₀Te₇₆", "family": "infrared chalcogenide glasses", "design": {"base": "Te", "second": "In", "second_percent": 14, "third": "Sb", "third_percent": 10, "fourth": null, "fourth_percent": 0}, "nominal_atomic_percent": {"In": 14.0, "Sb": 10.0, "Te": 76.0}, "method": "One cell of this glass. A learned potential (a NEP) made a melt of about 100 atoms at 1400 K. The DFT code then cooled it on r²SCAN+rVV10's own forces, from 1200 to 300 K at 14 K/ps under 0.3 GPa, at Γ, with large-core PAW datasets, a cutoff of 300 eV, a smearing of 0.15 eV, steps of 12 fs and a loose convergence of the electrons. It then relaxed the atoms and the volume at 0 K, with its usual datasets. One cell's values scatter about the glass's. The load was chosen to bring six trial glasses near their measured densities when a learned potential cooled them. So fast a quench leaves more disorder than a real glass has, and the composition may really crystallise or unmix. The DFT code calculated the cells in r²SCAN+rVV10 at Γ, without spin. A cell counts as relaxed if no force is over 0.15 eV/Å. A learned potential proposes how the ions follow a strain or a field, and directions in which it slides are pinned. That can leave one cell's modulus a fifth too high. The moduli are Voigt's averages, an upper bound. Neighbours are counted within 0.4 Å of the sum of their covalent radii but not across four-membered rings, and their means are over the atoms. The mean bond length averages each kind of bond's median. The formation energy is from the elements' crystals, in the same build and at the same cutoff but on their own k-meshes, with no correction. The electrons' responses are plain r²SCAN's. ε∞ and the Born charges are by perturbation theory, on a shifted 2×2×2 mesh. The spectrum is the DFT code's, of independent electrons on a 2×2×2 mesh, with the empty bands raised by HSE06's shift. Tauc's line is fitted where α is 100,000 to 400,000 per cm. The index is at 1550 nm, from that spectrum alone. The index leaves out the defects' absorption, below the Tauc gap or under 0.25 eV in r²SCAN. From that cut up to the foot of the range of Tauc's fit, or to 0.2 eV above the cut if that is higher, ε₂ is capped by a curve of Tauc's form, (1 − cut/E)², which is scaled to meet the spectrum there, so that ε₂ falls to zero with no step. That shape is a choice. The cut, and the share of ε₂ that the cap keeps, are the whole glass's. A nearly gapless cell's index can be a fifth from the others'. In plain r²SCAN this cell's gap is 0.69 eV at Γ, but 0.52 eV on the spectrum's mesh, so a gap at Γ overstates its band gap.", "check_against_measurements": "None of these values has been checked against measurements.", "atoms_in_the_cell": {"In": 14, "Sb": 10, "Te": 76}, "density_g_per_cm3": 5.679, "youngs_modulus_gpa": null, "mean_coordination": 2.66, "mean_bond_length_angstrom": 2.833, "formation_energy_ev_per_atom": -0.067, "static_dielectric_constant": 33.622, "refractive_index": 4.149, "tauc_gap_ev": 0.825, "bulk_modulus_gpa": null, "shear_modulus_gpa": null, "electronic_dielectric_constant": 15.476, "hse06_gap_between_levels_at_gamma_ev": 0.974, "failures": [], "structure_relaxed_by_dft": {"cubic_cell_side_angstrom": 15.414, "positions_angstrom": {"In": [[5.728, 3.596, 14.39], [7.768, 10.815, 10.804], [1.764, 6.252, 4.31], [0.162, 9.875, 2.265], [0.753, 14.41, 11.644], [8.974, 14.422, 13.348], [14.82, 6.254, 10.604], [10.757, 8.791, 12.898], [11.973, 7.684, 1.161], [1.783, 13.327, 0.335], [6.724, 4.739, 9.583], [11.285, 12.517, 8.729], [9.897, 2.776, 5.295], [8.789, 10.015, 6.974]], "Sb": [[9.142, 4.504, 12.49], [3.732, 12.875, 9.565], [6.604, 10.093, 1.051], [0.03, 14.084, 4.256], [13.671, 1.256, 6.683], [5.646, 6.598, 1.601], [8.422, 1.417, 1.237], [14.533, 11.136, 7.126], [14.93, 9.226, 13.284], [12.505, 12.296, 0.163]], "Te": [[5.099, 10.228, 9.958], [5.027, 6.693, 10.684], [6.2, 12.827, 1.73], [2.499, 0.133, 4.131], [8.035, 4.737, 4.762], [12.587, 8.951, 5.593], [12.552, 6.562, 12.409], [6.031, 14.566, 10.595], [1.361, 10.522, 15.125], [11.083, 15.043, 15.119], [8.954, 8.29, 10.772], [0.076, 2.708, 13.924], [9.569, 10.898, 4.449], [3.55, 12.691, 2.524], [9.576, 7.913, 15.232], [9.585, 0.198, 10.906], [15.109, 3.49, 10.019], [4.148, 9.034, 1.964], [12.796, 10.159, 2.302], [12.002, 3.835, 6.841], [5.433, 8.572, 4.844], [1.792, 15.379, 9.184], [4.669, 12.871, 6.91], [8.497, 12.346, 8.565], [2.785, 14.745, 13.569], [12.728, 10.215, 9.609], [6.793, 8.165, 7.365], [11.996, 12.371, 6.035], [14.121, 6.79, 14.873], [1.949, 2.198, 5.949], [2.36, 4.002, 10.602], [11.84, 11.354, 12.941], [11.987, 15.297, 4.717], [4.086, 1.861, 0.392], [11.883, 1.722, 8.756], [6.739, 7.193, 12.834], [1.045, 11.373, 4.58], [6.576, 1.187, 3.402], [6.878, 2.907, 11.897], [11.333, 2.016, 2.994], [1.458, 7.594, 12.086], [7.989, 11.767, 13.411], [11.14, 8.516, 8.011], [4.122, 4.783, 3.208], [0.862, 7.221, 1.812], [2.343, 3.734, 1.299], [14.162, 6.671, 5.97], [7.984, 4.163, 0.584], [5.242, 3.996, 7.314], [11.605, 3.982, 0.023], [0.213, 3.941, 4.73], [10.223, 13.084, 1.565], [7.873, 14.372, 4.36], [9.512, 4.685, 9.653], [3.938, 10.547, 12.505], [8.069, 8.873, 3.15], [12.109, 14.529, 10.458], [6.788, 0.216, 14.618], [9.391, 0.116, 6.525], [0.073, 7.635, 8.23], [3.092, 5.491, 8.109], [6.97, 0.753, 8.292], [1.467, 10.866, 9.161], [14.837, 14.009, 7.788], [4.778, 0.182, 6.599], [15.214, 11.743, 11.193], [4.45, 6.163, 14.462], [14.154, 0.501, 12.854], [11.042, 2.437, 13.125], [2.806, 8.189, 6.033], [12.092, 5.774, 3.215], [5.165, 12.92, 13.336], [3.893, 1.496, 10.569], [10.087, 6.563, 4.995], [13.982, 2.781, 0.797], [14.918, 14.436, 1.504]]}}, "notes_on_the_results": {"why_null": "Values of youngs_modulus_gpa, bulk_modulus_gpa and shear_modulus_gpa that aren't known to be sound are left out."}, "run_times": ["melt and quench on a learned NEP in LAMMPS, and an anneal on PET-MAD-S 1.6, of which only 4 hot melts are used here, 6 runs (100 atoms): 1,204 to 1,261 s each on 4 vCPUs (AMD EPYC).", "r²SCAN+rVV10 dynamics in the DFT code, for one of a quench's four stages, 16 runs (100 atoms): 165 to 247 s each on one H100.", "r²SCAN+rVV10 relaxation, 4 runs (100 atoms): 68 to 172 s each on 8 vCPUs (AMD EPYC).", "r²SCAN optical spectrum and HSE06 levels in the DFT code, 4 runs (100 atoms): 156 to 305 s each on 16 vCPUs (AMD EPYC, Intel Xeon).", "r²SCAN+rVV10 elastic constants in the DFT code, with the ions' moves proposed by the learned potential PET-MAD-S 1.6, 4 runs (100 atoms): 191 to 311 s each on 16 vCPUs (AMD EPYC).", "r²SCAN response to a field in the DFT code, 4 runs (100 atoms): 26 to 39 s each on one H100.", "r²SCAN+rVV10 force constants in the DFT code, along moves proposed by the learned potential PET-MAD-S 1.6, 4 runs (100 atoms): 116 to 214 s each on 16 vCPUs (AMD EPYC, Intel Xeon)."]}